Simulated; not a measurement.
{"what": "Modifying a surface, as before an etch: added H, on bare Ir(111)", "coverage": "1 H atom in the cell, which is 1.3 per nm², or 1/12 for each (1×1) cell of the unreconstructed face", "series": "The coverage changes, through 1, 3, 4, 6, 9, 12 and 18 in the cell.", "method": "Plane-wave PAW DFT in our DFT code, with a smooth cutoff centred on 570 eV, a shifted 4×4 mesh, a dipole correction, and Gaussian smearing of 0.2 eV, extrapolated to zero. Slabs and gases were relaxed in r²SCAN+rVV10. RPBE and rev-vdW-DF2 are single points on the r²SCAN+rVV10 structures and lattice, and of those only rev-vdW-DF2 has dispersion. The cell keeps the untreated lattice, so a modified layer can be strained. Energies have no zero-point, thermal or spin–orbit terms, and none is a barrier. Each slab's energy had a search for lower electronic states, spin-polarised ones included. Each gas is the lowest of a few shapes, in each functional's own lowest spin, which needn't be the measured ground state.", "starting_surface": "Ir₆₀, over 76.4 Å². The slab was cut from the bulk crystal, with 5 atomic layers. The lowest 2 are held at the bulk's places.", "search": "Basin hopping with short anneals, on the learned potentials PET-MAD-XS and PET-MAD-S (1.6), which have no spin, tried 6,889 structures, with the added atoms on the surface, in its bonds and beneath it. The lowest structures with other added elements were also tried here, first on a learned potential. The surface's own atoms could move, but none was added or lost. A structure didn't count if a molecule had come off (but for a hydride that hydrogen bonds hold), if two like added atoms had bonded, if one lay among the held atoms, or if it stood over 6 Å above the starting top. DFT calculated 4 of them and relaxed 2, with PET-MAD-S choosing the optimiser's steps. DFT ranked them without spin, apart from the few that had a search for lower states. The lowest in this cell needn't be the real surface's form, nor one that it can reach.", "known_errors": "This kind's check against measurements passed for structures, and missed for energies and levels. In r²SCAN+rVV10, 25 bond lengths of adatoms on metals, Si and Ge were off by a mean 1.3% (0.03 Å), and the commonest site was right in all 30 layers, though for I on Ni(100) the lowest structure was a rebuilt one, and not the measured overlayer. It overbound H, O, Cl and I on metals by a mean 12% of the bond to the free atom (0.41 eV in 14 cases, against a mark of 8%), and by 28% in the four with a halogen. On those 14, rev-vdW-DF2 erred by 12% and RPBE by 5%. They take the lowest calculated coverage, which can be below the measured one. In r²SCAN+rVV10, eight changes of a work function, ionisation energy or electron affinity were off by a mean 38% (0.51 eV, against a mark of 25%), and 11 of 12 measured signs were right. The largest error was 87% (2.6 eV), for O on diamond, where the search found a rebuilt layer that the real surface needn't have. Against nine measured enthalpies of reactions among main-group gases, the bare electronic energies were off by a mean 2% (0.16 eV) in r²SCAN+rVV10, 8% in RPBE, 5% in rev-vdW-DF2 and 2% in HSE06. Against four of tungsten's fluorides, which also lack spin–orbit coupling, r²SCAN+rVV10 overbound by a mean 7% (0.9 eV). Removal energies haven't been checked against measurements, and aren't etch rates. They can jump by several eV between coverages, with how well the hole heals. Of about 1,600 whose remaining atoms another calculation also reached, a fifth were over 10% lower with the rest in its lowest known form. RPBE's removal energies can be far below the others'. In one test each on Si, TiN and HfO₂, relaxing the slabs in RPBE at its own volume raised them by 1, 5 and 19% (up to 0.65 eV), which closed under a fifth of that difference. A second search, twice as hard and from another seed, ended over 0.05 eV a cell above or below the first in 3 of 78 plain overlayers, and in 33 of 76 rebuilt layers. Those 33 differed by a median 3% of the mean reaction energy (0.04 eV), and four by over 10%. On the same structures and one k-point, VASP differed from our DFT code by a mean 0.7% in both 173 reaction energies (0.01 eV) and 100 removal energies (0.03 eV).", "lowest_structure_in_r²SCAN+rVV10": "The added atoms lie on the surface, and break none of its back bonds.", "reaction_energies_eV (negative is downhill)": [{"reaction": "1/2 H₂(g) → H(surface)", "mean_from_the_starting_surface": {"r²SCAN+rVV10": -0.62, "rev-vdW-DF2": -0.5}, "methods_on_its_sign": "they agree"}, {"reaction": "H(g) → H(surface)", "mean_from_the_starting_surface": {"r²SCAN+rVV10": -2.96, "RPBE": -2.65, "rev-vdW-DF2": -2.93}, "methods_on_its_sign": "they agree"}], "taking_off_an_atom": {"about": "The energy to take one atom of the surface into the gas, alone or with ligands from within 5 Å. PET-MAD-S ranked up to 12 unlike atoms that have enough within that reach, mostly with only their own and the nearest others, and DFT relaxed what the easiest of those left behind. That had no further search, so each value is an upper bound on its reaction's energy in this cell. A lone atom was taken from a modified site. Bonds and moves are net changes, since a like atom can drop into the hole. Only these products were tried.", "from_this_surface": [{"leaves_as": "IrH(g)", "its_unpaired_electrons_in_r²SCAN+rVV10": 2, "energy_eV": {"r²SCAN+rVV10": 8.92, "RPBE": 7.34, "rev-vdW-DF2": 8.68}, "methods_on_the_sign": "they agree", "bonds_cut": {"Ir–Ir": 9}, "its_ligands": "It had 1 of its 1 ligand already.", "atoms_tried": 3, "largest_move_of_the_rest_Å": 0.05}], "from_the_starting_surface": [{"leaves_as": "Ir(g)", "its_unpaired_electrons_in_r²SCAN+rVV10": 3, "energy_eV": {"r²SCAN+rVV10": 9.39, "RPBE": 8.04, "rev-vdW-DF2": 9.35}, "methods_on_the_sign": "they agree", "bonds_cut": {"Ir–Ir": 9}, "atoms_tried": 1, "largest_move_of_the_rest_Å": 0.05}]}, "the_modified_layer": {"about": "All in r²SCAN+rVV10, as means over each group. For the surface's own atoms, two numbers are the values before and after the modification. Bonds are judged by distance. A back bond joins two of the starting surface's atoms, other than H and terminal groups, and counts as broken once it's 25% longer or another atom has gone into it. ICOHP (more negative for a stronger covalent bond, and not a bond energy) and the bond order ICOBI come from our DFT code's own, still provisional projection, and compare only between bonds of the same elements. Bader's charges are left out where their basins are in doubt. Löwdin's depend on the projection, and show only trends.", "added_atoms": [{"atoms": "1 H, bonded to 1 Ir", "height_over_those_Å": 1.58, "Bader_charge_e": -0.06, "Löwdin_charge_e": -0.09, "H–Ir": {"length_Å": 1.585, "ICOHP_eV": -3.76, "ICOBI": 0.62}}], "lowest_and_highest_added_atom_over_the_starting_top_Å": [1.66, 1.66], "mean_distance_to_the_nearest_like_added_atom_Å": {"H": 9.39}, "the_surface's_atoms": [{"atoms": "1 Ir, bonded to 1 H of the added atoms", "rise_Å": 0.08, "Bader_charge_e": [-0.07, -0.01], "change_of_Löwdin_charge_e": 0.04, "back_bonds_an_atom": {"before": 9.0, "kept": 9.0}, "kept_back_bonds": {"to": "Ir", "length_Å": [2.699, 2.728], "ICOHP_eV": [-1.53, -1.41], "ICOBI": [0.277, 0.243]}}], "broken_back_bonds_in_the_cell": 0}, "levels_eV": {"work_function_before_and_after": {"r²SCAN+rVV10": [5.65, 5.62], "RPBE": [5.36, 5.34], "rev-vdW-DF2": [5.77, 5.73]}, "its_change": {"r²SCAN+rVV10": -0.03, "RPBE": -0.02, "rev-vdW-DF2": -0.03}}, "other_structures": {"others_that_r²SCAN+rVV10_relaxed_to_within_0.01_to_0.2_eV_a_cell": 1, "some_with_other_sites_or_bonds (which needn't be the next lowest)": [{"r²SCAN+rVV10_energy_above_this_one_eV_a_cell": 0.11, "added_atoms": "1 H bonded to 3 Ir, in an fcc hollow. Broken bonds of the surface's own: 0."}]}, "structure": {"about": "Relaxed in r²SCAN+rVV10, in Cartesian Å, and without its 36 deepest atoms.", "cell": [[9.391, 0.0, 0.0], [-4.695, 8.133, 0.0], [0.0, 0.0, 28.0]], "added": ["H 6.26 0.01 12.46"], "others": ["Ir 1.57 8.13 10.88", "Ir -3.13 8.13 10.79", "Ir -0.78 4.06 10.79", "Ir 3.91 4.07 10.79", "Ir -3.13 5.42 10.79", "Ir 1.57 2.71 10.79", "Ir 3.90 1.36 10.79", "Ir 3.92 6.77 10.79", "Ir -0.77 1.36 10.79", "Ir 1.56 5.41 10.79", "Ir 6.26 2.72 10.79", "Ir -0.79 6.77 10.79", "Ir 0.78 4.07 8.63", "Ir 5.47 6.78 8.63", "Ir -1.56 5.42 8.63", "Ir 3.14 2.71 8.63", "Ir 0.78 1.35 8.63", "Ir 5.48 4.06 8.63", "Ir 5.48 1.35 8.63", "Ir 7.82 0.00 8.63", "Ir 0.79 6.78 8.62", "Ir 7.82 2.71 8.62", "Ir 3.13 0.00 8.62", "Ir 3.13 5.43 8.62"]}, "run_times": ["r²SCAN+rVV10 relaxation of the starting surface in our DFT code, with other functionals' single points (60 atoms): 1,848 s on 16 vCPUs (AMD EPYC).", "r²SCAN+rVV10 relaxations of a gas in our DFT code, with other functionals' single points, 4 runs (1 to 2 atoms): 29 to 1,211 s each on 8 vCPUs (AMD EPYC).", "relaxations with the treatment undone, on the learned potential PET-MAD-S (1.6): 17 s on 32 vCPUs (AMD EPYC 9755).", "r²SCAN+rVV10 relaxations of the surfaces that products leave behind, in our DFT code, with other functionals' single points, 2 runs (59 atoms): 810 to 1,747 s each on 32 vCPUs (AMD EPYC, Intel Xeon).", "basin hopping on the learned potentials PET-MAD-XS and PET-MAD-S (1.6), 2 runs (61 atoms): 448 to 537 s each on 16 vCPUs (AMD EPYC, Intel Xeon).", "r²SCAN+rVV10 relaxations of a coverage's candidates in our DFT code, with other functionals' single points (61 atoms): 1,514 s on 32 vCPUs (AMD EPYC).", "relaxations with a learned potential, and not DFT (61 atoms): 1 s on one shared H100.", "a look for atoms to remove, on the learned potential PET-MAD-S (1.6): 13 s on 32 vCPUs (AMD EPYC 9755)."]}